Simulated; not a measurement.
{"formula": "Y2Ti2Ge2N", "space_group": "I4/mmm", "property": "magnetic moments under pressure", "method": {"name": "r²SCAN, from cells of slightly less and more volume with the shape and atoms relaxed, at 0 K", "program": "dft", "known_error": "In our tests of r²SCAN on three strongly magnetic metals, the net moment's fall with pressure was within 12% of the measured one in two of them, but three times too small in YFe₂, and in 29 crystals whose d ln m/d ln V was 1 or more, another meta-GGA found no magnetic order in half, and typically differed by a factor of two in the rest."}, "notes": ["The remaining notes are on the crystal's structure and ground state.", "r²SCAN can give a metal moments that are too large, or that the real one lacks, and can choose the wrong order."], "caution": "The crystal's structure or ground state is in some doubt; see the notes after the results.", "values": {"log_moment_slope_with_log_volume": 2.39, "hydrostatic_bulk_modulus_GPa": 107}, "structure": {"cell": {"a": 4.123, "c": 15.04}, "sites": [["Y", "4e", 0, 0, 0.1679], ["Ti", "4c", 0, 0.5, 0], ["Ge", "4e", 0, 0, 0.3726], ["N", "2a", 0, 0, 0]], "relaxed_in": "r²SCAN", "starting_structure": "a calculated one from the Alexandria database"}, "ground_state": {"method": "r²SCAN", "program": "dft", "energy_above_hull_meV_per_atom": 4, "magnetic_order": "ferromagnetic", "kind_of_order_is_decided_in_this_method": false}, "notes_on_the_results": {"notes": ["With 2% less and more volume (steps of 0.02 in ln V), and the shape and atoms relaxed, in the same magnetic order, the pressure changes by +2.23 and −2.05 GPa, which is a bulk modulus of 107 GPa. Each 1% of volume changes a by 0.32% and c by 0.36%.", "The integral of the spin density's size, which is 0.44 μB per atom, changes by −5.70% when squeezed and by +3.88% when stretched, so d ln m/d ln V is 2.39. The net moment changes by −0.142 and +0.088 μB per formula unit.", "The remaining notes are on the crystal's structure and ground state.", "The magnetic order is undecided, since the lowest states are too close to rank with confidence."]}, "run_times": {"this_property": ["r²SCAN relaxation in a fixed cell, 11 runs (7 atoms, 800 k-points, spin-polarised): from 14 s (3 steps) to 29 s (4 steps) on 16 vCPUs (AMD EPYC), summing to 3.8 min."]}}